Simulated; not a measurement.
{"formula": "K2RhBr2Cl4", "space_group": "I4/mmm", "property": "magnetic ground state among collinear orders", "method": {"name": "r²SCAN+rVV10", "program": "dft", "known_error": "On oxides and halides that come out as metals without a U in our tests, it told rightly whether a magnet has a net moment or is an antiferromagnet in 25 of 44, and gave moments to 32 of 38 that have no magnetic order. Its competing phases and elements may have used any of our builds. Put on one zero, their energies agreed within 0.13 meV per atom in nine of ten, but about one magnetic run in fifty ended in another state."}, "notes": ["The moments are spins alone, and a site's is that within a sphere whose radius is about 0.4 of its atom's shortest bond. That holds only a third to three quarters of a 4d or 5d ion's spin.", "Without a U, r²SCAN+rVV10 can turn an insulating oxide or halide with moments into a metal.", "r²SCAN+rVV10 can give a metal moments that are too large, or that the real one lacks, and can choose the wrong order."], "caution": "Some of these results are doubtful; see the notes after them.", "values": {"magnetic_order": "ferromagnetic", "kind_of_order_is_decided_in_this_method": true, "net_moment_μB_per_formula_unit": 1.0, "magnetisation_T": 0.05, "site_moments_μB": {"Rh": 0.5, "Br": 0.09, "Cl": 0.03}, "spin_polarisation_at_fermi_level_percent": -100, "whole_band_gap_of_the_insulating_spin_eV": 1.61, "list_of_orders": [{"order": "parallel spins", "energy_meV_per_magnetic_atom": 0}, {"order": "spins opposed in half of the Rh–Rh pairs at 6.84 Å", "energy_meV_per_magnetic_atom": 25}, {"order": "spins opposed in all of the Rh–Rh pairs at 6.84 Å (0.3 μB on Rh)", "energy_meV_per_magnetic_atom": 47}]}, "structure": {"cell": {"a": 7.055, "c": 9.364}, "sites": [["K", "4d", 0, 0.5, 0.25], ["Rh", "2a", 0, 0, 0], ["Br", "4e", 0, 0, 0.2612], ["Cl", "8h", 0.2337, 0.2337, 0]], "relaxed_in": "r²SCAN+rVV10", "starting_structure": "a calculated one from the Alexandria database"}, "ground_state": {"method": "r²SCAN+rVV10", "program": "dft", "energy_above_hull_meV_per_atom": 35}, "notes_on_the_results": {"notes": ["By their coarse meshes of k-points, the list's energies can be several meV off.", "The polarisation is averaged over about 0.1 eV, and is negative since it favours the minority spin.", "This is the lowest state found from 11 collinear starts. The list's distances and energies, per Rh, are from rougher runs with fewer k-points, on one structure close to the final one. With the full k-points, and relaxed only where that promised a gain, the best other state (spins opposed in 1/4 of the pairs at 6.84 Å) lies 14.2 meV per Rh higher.", "It is a half-metal, with its gap in the majority spin.", "The ground state leaves out spin–orbit coupling, which is strong on Rh, and can change or remove the moments, and with them the order and any gap."]}}